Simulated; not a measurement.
{"material": "LaFe4P12", "space_group": "Im-3 (204)", "method": "Plane-wave PAW DFT in our DFT code, on a perfect, fully ordered crystal, which may really be disordered, or stable only at another pressure or temperature. The main method, r²SCAN, relaxed it at 0 K within its space group, and searched its primitive cell for a lower electronic or magnetic state. Its Fermi surface is in r²SCAN, PBEsol, LAK (the meta-GGA of Lebeda, Aschebrock and Kümmel), HSE06 and r²SCAN with spin–orbit coupling, all from that structure and any moments, with no further search. Spin–orbit coupling is left out unless it's named. The interpolated bands were cut into sheets at a row of energies, for a thermal mean at 295 K, and Chambers's formula was summed over the electrons' semiclassical orbits on them, without magnetic breakdown. Except in any section on phonons, the scattering isn't calculated. Every state is assumed to have either the same mean free path λ or the same relaxation time, whose size then cancels from the weak-field Hall coefficient.", "definitions": "The Hall tensor R is that of E = (R B) × J, and is negative for electrons. Its mean is a third of its trace. The Hall density is 1/|eR|, from that mean, and counts the carriers only for a single round pocket. ρλ is the resistivity times an equal path, and its mean is that of the mean conductivity. The Hall mobility is the size of the mean R over the mean resistivity, so in an anisotropic metal it mixes directions. It's left out where the anisotropy is extreme, or puts it above the mobility for every choice of axes. The ballistic conductance is per area of the named plane. x lies along a, y in the plane of a and b, and z at right angles to both.", "tests": "Our tests, as shares of a Hall tensor's largest component (or of 0.5e-10 m³/C, if that is more), for assumed scattering: in the main method, finer meshes and sheets moved about 4,000 metals' tensors at 0 K by a median 0.3%, about one in 100 by over 10%, and the worst by 56%. Our own sum over the triangles stands in for the orbits where the usual sheets failed, where ρλ differs over tenfold between directions, or where the tensors at 0 and 295 K lie very far apart. In PBEsol, VASP with BoltzTraP2 repeated 131 cells of up to 8 atoms within a median 2.5% for equal paths and 5% for equal times, though a tenth were over about 20% off, and the worst 73%. The finer settings moved the mean transverse magnetoresistance at 100 T nm by a median 0.3% of itself and up to 20%, where it's over 0.001%. HSE06's k-mesh is twice as coarse as the others', and neither it nor the phonons' meshes were tested.", "lab_check": "Our Hall coefficients missed their lab check, which was fixed beforehand for equal paths. In 15 nonmagnetic compounds at room temperature, two of them silicides and none an aluminide, the main method's differed from the measured ones by a median 59%, with one sign wrong, and 5 of 14 elements' signs were wrong too. For equal times the compounds' differed by 57%, with no sign wrong. With the phonons' own scattering they differed by 39%, with no sign wrong, in the 14 that gave a value. Most of the measurements are of films or were read off figures, and three doubtful ones were left out. Other studies of three of our worst misses, which we looked for only afterwards, differ from those used by up to tenfold and lie nearer to ours, so these figures may overstate our errors up to twofold.", "series": ["Crystals in Im-3 with 1 La, 12 P and 4 X in the primitive cell: Hall coefficients"], "with_the_phonons'_scattering": "Its phonons weren't calculated, so its stability is unchecked too.", "Hall_coefficient_at_295_K_for_assumed_scattering_1e-10_m3_C": {"r²SCAN": {"equal_mean_free_paths": 7.13, "equal_relaxation_times": 10.8}, "PBEsol": {"equal_mean_free_paths": 5.66, "equal_relaxation_times": 10.2}, "LAK": {"equal_mean_free_paths": 8.72, "equal_relaxation_times": 11.8}, "HSE06": {"equal_mean_free_paths": 2.24, "equal_relaxation_times": 1.35}, "r²SCAN with spin–orbit coupling": {"equal_mean_free_paths": 7.24, "equal_relaxation_times": 11.0}}, "its_mean_for_equal_paths": {"sign": "All 5 methods with a value have it positive, though they share that assumption.", "range_across_methods_1e-10_m3_C": 6.48, "as_percent_of_their_mean_size": 100.0}, "from_that_mean": {"r²SCAN": {"sign": "as of holes", "Hall_density_1e22_per_cm3": 0.875, "Hall_density_per_atom": 0.122, "Hall_mobility_for_each_nm_of_path_cm2_V_s": 1.97}, "PBEsol": {"sign": "as of holes", "Hall_density_1e22_per_cm3": 1.1, "Hall_density_per_atom": 0.154, "Hall_mobility_for_each_nm_of_path_cm2_V_s": 1.56}, "LAK": {"sign": "as of holes", "Hall_density_1e22_per_cm3": 0.716, "Hall_density_per_atom": 0.1, "Hall_mobility_for_each_nm_of_path_cm2_V_s": 2.38}, "HSE06": {"sign": "as of holes", "Hall_density_1e22_per_cm3": 2.79, "Hall_density_per_atom": 0.39, "Hall_mobility_for_each_nm_of_path_cm2_V_s": 0.509}, "r²SCAN with spin–orbit coupling": {"sign": "as of holes", "Hall_density_1e22_per_cm3": 0.863, "Hall_density_per_atom": 0.121, "Hall_mobility_for_each_nm_of_path_cm2_V_s": 2.0}}, "by_band_in_r²SCAN_for_equal_paths": {"about": "The bands near the Fermi level, upwards in energy, but for those with next to no part. Two that a screw axis sticks together on a face of the zone count as one.", "bands": [{"percent_of_the_conductivity": 0.0, "part_of_the_mean_Hall_coefficient_1e-10_m3_C": 0.016}, {"percent_of_the_conductivity": 25.0, "part_of_the_mean_Hall_coefficient_1e-10_m3_C": 4.75}, {"percent_of_the_conductivity": 75.0, "part_of_the_mean_Hall_coefficient_1e-10_m3_C": 2.36}]}, "magnetoresistance": {"about": "The rise of the resistivity in a field, in % and to no finer than 0.001, for equal paths. It depends only on the field times the path. A mean is over fields and currents along x, y and z. These values have no lab check.", "transverse_mean": {"r²SCAN": {"100 T nm": 0.82, "1000 T nm": 29.0}, "PBEsol": {"100 T nm": 0.95, "1000 T nm": 34.0}, "LAK": {"100 T nm": 0.63, "1000 T nm": 22.0}, "HSE06": {"100 T nm": 0.53, "1000 T nm": 23.0}, "r²SCAN with spin–orbit coupling": {"100 T nm": 0.81, "1000 T nm": 29.0}}, "longitudinal_mean": {"r²SCAN": {"100 T nm": 0.5, "1000 T nm": 13.0}, "PBEsol": {"100 T nm": 0.49, "1000 T nm": 13.0}, "LAK": {"100 T nm": 0.44, "1000 T nm": 12.0}, "HSE06": {"100 T nm": 0.44, "1000 T nm": 19.0}, "r²SCAN with spin–orbit coupling": {"100 T nm": 0.5, "1000 T nm": 13.0}}}, "Fermi_surface": {"r²SCAN": {"rho_lambda_1e-16_ohm_m2": 36.2, "mean_speed_1e5_m_s": 1.99, "ballistic_conductance_1e15_S_m2": {"(001)": 0.197, "(110)": 0.207, "(111)": 0.215}}, "PBEsol": {"rho_lambda_1e-16_ohm_m2": 36.3, "mean_speed_1e5_m_s": 1.89, "ballistic_conductance_1e15_S_m2": {"(001)": 0.197, "(110)": 0.207, "(111)": 0.215}}, "LAK": {"rho_lambda_1e-16_ohm_m2": 36.6, "mean_speed_1e5_m_s": 2.04, "ballistic_conductance_1e15_S_m2": {"(001)": 0.194, "(110)": 0.205, "(111)": 0.214}}, "HSE06": {"rho_lambda_1e-16_ohm_m2": 44.0, "mean_speed_1e5_m_s": 2.57, "ballistic_conductance_1e15_S_m2": {"(001)": 0.16, "(110)": 0.17, "(111)": 0.178}}, "r²SCAN with spin–orbit coupling": {"rho_lambda_1e-16_ohm_m2": 36.2, "mean_speed_1e5_m_s": 1.98, "ballistic_conductance_1e15_S_m2": {"(001)": 0.197, "(110)": 0.207, "(111)": 0.215}}}, "at_0_K": {"Hall_coefficient_1e-10_m3_C": {"r²SCAN": {"equal_mean_free_paths": 6.5, "equal_relaxation_times": 8.72}, "HSE06": {"equal_mean_free_paths": 2.81, "equal_relaxation_times": -0.912}}, "largest_change_of_a_component_with_finer_meshes_and_sheets_in_r²SCAN": {"equal_mean_free_paths": {"1e-10_m3_C": 0.016, "percent_of_the_largest_component": 0.2}, "equal_relaxation_times": {"1e-10_m3_C": 0.016, "percent_of_the_largest_component": 0.2}}}, "copper_calculated_likewise": {"Hall_coefficient_at_295_K_1e-10_m3_C": {"with_the_phonons'_scattering": {"r²SCAN": -0.399, "PBEsol": -0.389, "RPBE": -0.477}, "equal_mean_free_paths": {"r²SCAN": -0.357, "PBEsol": -0.358, "LAK": -0.35, "HSE06": -0.375}, "equal_relaxation_times": {"r²SCAN": -0.452, "PBEsol": -0.453, "LAK": -0.444, "HSE06": -0.472}}, "transverse_magnetoresistance_at_100_T_nm_percent": {"r²SCAN": 0.027, "PBEsol": 0.027, "LAK": 0.027, "HSE06": 0.028}}, "structure_in_r²SCAN": {"conventional_cell": {"lengths_A": [7.8053, 7.8053, 7.8053], "angles_deg": [90.0, 90.0, 90.0]}, "primitive_vectors_A": [[-3.9026, 3.9026, 3.9026], [3.9026, -3.9026, 3.9026], [3.9026, 3.9026, -3.9026]], "fractional_sites": [["La", 0.0, 0.0, 0.0], ["Fe", 0.5, 0.5, 0.5], ["Fe", 0.0, 0.0, 0.5], ["Fe", 0.0, 0.5, 0.0], ["Fe", 0.5, 0.0, 0.0], ["P", 0.505, 0.3536, 0.1514], ["P", 0.2023, 0.3536, 0.8486], ["P", 0.7977, 0.6464, 0.1514], ["P", 0.495, 0.6464, 0.8486], ["P", 0.1514, 0.505, 0.3536], ["P", 0.8486, 0.2023, 0.3536], ["P", 0.1514, 0.7977, 0.6464], ["P", 0.8486, 0.495, 0.6464], ["P", 0.3536, 0.1514, 0.505], ["P", 0.3536, 0.8486, 0.2023], ["P", 0.6464, 0.1514, 0.7977], ["P", 0.6464, 0.8486, 0.495]]}, "run_times": ["r²SCAN relaxation of the crystal, with a search for lower electronic states, in our DFT code (17 atoms): 106 s on 32 vCPUs (AMD EPYC).", "r²SCAN Fermi sheets at 295 K, with their orbits in a magnetic field, in our DFT code (17 atoms): 287 s on 16 vCPUs (AMD EPYC).", "r²SCAN Fermi sheets at 0 K, with their orbits in a magnetic field, in our DFT code, 2 runs (17 atoms): 37 to 120 s each on 16 vCPUs (Intel Xeon).", "PBEsol Fermi sheets at 295 K, with their orbits in a magnetic field, in our DFT code (17 atoms): 182 s on 16 vCPUs (Intel Xeon).", "LAK Fermi sheets at 295 K, with their orbits in a magnetic field, in our DFT code (17 atoms): 281 s on 16 vCPUs (Intel Xeon).", "HSE06 Fermi sheets at 295 K, with their orbits in a magnetic field, in our DFT code (17 atoms): 79 s on 16 vCPUs (AMD EPYC).", "HSE06 Fermi sheets at 0 K, with their orbits in a magnetic field, in our DFT code (17 atoms): 102 s on 16 vCPUs (AMD EPYC).", "r²SCAN with spin–orbit coupling Fermi sheets at 295 K, with their orbits in a magnetic field, in our DFT code (17 atoms): 244 s on 16 vCPUs (Intel Xeon)."]}